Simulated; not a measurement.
{"formula": "Tl4Ta2Se11", "space_group": "P-1", "property": "Bader charges", "method": {"name": "r²SCAN+rVV10, with Bader's analysis of the density", "program": "our DFT code", "known_error": "In our tests on over 100 crystals, our DFT code's and VASP's mean charges of an element differed by 0.01 e in the median, and by about 0.3 e at most, in perchlorates, where our DFT code's match a calculation with all the electrons."}, "notes": ["Sites are numbered by element in the order of the structure's list, and are given only where an element's atoms differ by 0.05 e or more.", "A Bader charge is not an oxidation state: in a salt it's usually smaller, and in an alloy it also counts how the atoms share the space.", "Our own script averages the atoms' charges, and gives any maximum of the density on a bond between two like atoms of a non-metal or metalloid to those atoms.", "The values leave out spin–orbit coupling.", "The remaining notes are on the crystal's structure and ground state.", "Without spin–orbit coupling, a narrow gap in r²SCAN+rVV10 of a compound of Sb, Te, Hg or Tl can be too wide as well as too narrow."], "structure": {"cell": {"a": 7.945, "b": 9.168, "c": 13.774, "alpha": 73.03, "beta": 89.31, "gamma": 85.92}, "sites": [["Tl", "2i", 0.0087, 0.2796, 0.3867], ["Tl", "2i", 0.256, 0.5888, 0.919], ["Tl", "2i", 0.2882, 0.0211, 0.9284], ["Tl", "2i", 0.4422, 0.2389, 0.5151], ["Ta", "2i", 0.1618, 0.8915, 0.3106], ["Ta", "2i", 0.3791, 0.6305, 0.1986], ["Se", "2i", 0.0497, 0.3107, 0.6186], ["Se", "2i", 0.0974, 0.5517, 0.1499], ["Se", "2i", 0.1061, 0.9237, 0.7461], ["Se", "2i", 0.1065, 0.8179, 0.128], ["Se", "2i", 0.1483, 0.1463, 0.1659], ["Se", "2i", 0.2289, 0.9624, 0.4615], ["Se", "2i", 0.2378, 0.5962, 0.3915], ["Se", "2i", 0.374, 0.5108, 0.6837], ["Se", "2i", 0.4483, 0.3378, 0.253], ["Se", "2i", 0.4739, 0.8696, 0.2507], ["Se", "2i", 0.4779, 0.2929, 0.9651]], "relaxed_in": "r²SCAN+rVV10", "starting_structure": "a measured one from the Crystallography Open Database"}, "values": {"mean_charges_e": {"Tl": 0.59, "Ta": 1.86, "Se": -0.55}, "charges_of_unlike_sites_e": {"Se1": -0.43, "Se2": -0.44, "Se3": -0.44, "Se4": -0.49, "Se5": -0.39, "Se6": -0.84, "Se7": -0.49, "Se8": -0.45, "Se9": -0.42, "Se10": -0.87, "Se11": -0.84}, "mean_basin_volumes_Å3": {"Tl": 29.8, "Ta": 13.1, "Se": 30.3}}, "ground_state": {"method": "r²SCAN+rVV10", "program": "our DFT code", "energy_above_hull_meV_per_atom": 0, "magnetic_order": "none"}, "run_times": {"this_property": ["Our DFT code, r²SCAN+rVV10 single point with Bader charges (34 atoms, 48 k-points): 64 s on 16 vCPUs (AMD EPYC)."]}}